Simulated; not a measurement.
{"formula": "RbCl", "space_group": "Fm-3m", "property": "relaxed structure and ground state", "method": {"name": "PBE", "program": "VASP 6.6.1", "in_general": "The crystal is relaxed with density functional theory in VASP, a plane-wave PAW code, using PBE, a GGA functional, with spin. DFT starts from a learned potential's guess (PET-MAD or PET-OMat) where that lies near the starting structure, and from the starting structure too where the guess goes far. A few collinear magnetic orders are tried wherever a moment survives, and the relaxation keeps the starting symmetry unless such an order lowers it. All this is at 0 K, for perfectly ordered crystals, without zero-point energy, spin–orbit coupling, a Hubbard U or long-range dispersion forces. VASP gives the energies, forces and stresses, and our own optimiser moves the atoms and the cell, with the stress corrected for the finite cutoff."}, "structure": {"cell": {"a": 6.7}, "sites": [["Rb", "4a", 0, 0, 0], ["Cl", "4b", 0.5, 0.5, 0.5]], "relaxed_in": "PBE", "starting_structure": "a measured one from the Crystallography Open Database", "before_relaxation": {"space_group": "Fm-3m", "cell": {"a": 6.579}, "sites": [["Rb", "4a", 0, 0, 0], ["Cl", "4b", 0.5, 0.5, 0.5]]}}, "values": {"volume_Å3_per_atom": 37.6, "density_g_per_cm3": 2.67, "formation_energy_eV_per_atom": -1.977, "band_gap_eV": 4.83, "least_direct_gap_eV": 4.83, "magnetic_order": "none"}, "measured": ["Measured at an unlisted temperature: a = 6.579 Å (source paper unknown; COD 9009736). That cell is probably in the old kX units, and so may be 0.2% too short. The relaxed volume is 5.6% larger."], "notes_on_the_results": {"notes": ["Relaxed RbCl: space group Fm-3m, 2 atoms in the primitive cell, 37.60 Å³ per atom, 2.67 g/cm³", "Neighbours: Rb has 6 Cl at 3.35 Å [RbCl₆ octahedron]. Cl has 6 Rb at 3.35 Å.", "Formation energy: −1.977 eV per atom, from bcc Rb (space group Im-3m) and Cl₂ molecules.", "Magnetism: no moments survive from a start with parallel spins.", "Band gap (PBE): 4.83 eV, direct, at Γ."]}, "run_times": {"this_calculation": ["VASP, PBE single point (2 atoms, 4×4×4 k-mesh, spin-polarised, light settings): 11 s on 16 vCPUs (AMD EPYC).", "The learned potential PET-OMat, finite-difference Hessian to precondition DFT's relaxation, 2 runs (2 atoms): 9 s each on 4 vCPUs (AMD EPYC).", "VASP, PBE relaxation, 2 runs (2 atoms, 3 steps): 16 s (4×4×4 k-mesh) and 48 s (7×7×7 k-mesh) on 16 vCPUs.", "VASP, PBE single point with band energies (2 atoms, 5×5×5 k-mesh, bands at 49 k-points): 12 s on 16 vCPUs (AMD EPYC).", "Together these used 24 vCPU-minutes."]}}